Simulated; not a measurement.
{"formula": "SnTe", "space_group": "Fm-3m", "property": "the optical frequencies, with the atoms that move in each", "method": {"name": "lattice dynamics at Γ, starting from the crystal as relaxed in HSE06", "program": "our DFT code", "run_in": "HSE06", "as_run": ["Our DFT code calculated the vibrations at Γ by perturbation theory in HSE06, for the relaxed crystal."], "by_quantity": ["highest phonon at Γ without LO–TO splitting: HSE06; negative for an imaginary frequency, so the structure is unstable in this method"], "in_general": "The harmonic frequencies at the zone centre of the primitive cell are calculated in the ground state's own method and magnetic order, for a metal or an insulator. They leave out the longitudinal shift, anharmonicity and the rest of the zone, so they can't show that a crystal is stable. Against 15 or more crystals' measurements, r²SCAN's and HSE06's highest frequency was typically 2 or 3% off, more if soft. Our DFT code gives the force constants, or VASP the forces on displaced atoms, from which our own scripts take them. The scripts impose the crystal's symmetry and the acoustic sum rule, and find the modes."}, "notes": ["Our DFT code calculated the vibrations at Γ by perturbation theory in HSE06, for the relaxed crystal."], "caution": "Some of these results are doubtful; see the notes after them.", "values": {"lowest_optical_vibration_at_Γ_in_cm⁻¹": -49, "highest_vibration_at_Γ_without_the_longitudinal_shift_in_cm⁻¹": -49}, "structure": {"cell": {"a": 6.355}, "sites": [["Sn", "4a", 0, 0, 0], ["Te", "4b", 0.5, 0.5, 0.5]], "relaxed_in": "HSE06", "starting_structure": "a measured one from the Crystallography Open Database"}, "notes_on_the_results": {"notes": ["Optical vibrations at Γ in cm⁻¹: 49i (×3). Its kinetic energy is 52% Sn and 48% Te. In a polar crystal these are the transverse frequencies.", "An imaginary frequency means that in HSE06 the crystal would distort along that vibration. Moving the atoms along the vibration at 49i cm⁻¹ would lower the space group to I4mm, R3m or Imm2, or further, depending on how its components are combined.", "With an imaginary vibration, no element's frequency in step with its copies is given, nor the root mean square of all."], "on_the_method": {"caveats": ["An imaginary frequency means that in HSE06 the crystal would distort along that vibration."]}}, "run_times": {"this_calculation": ["Our DFT code, HSE06 DFPT Γ-point phonons with their ground state (2 atoms, 9×9×9 k-mesh): 51 s on 32 vCPUs (AMD EPYC)."]}}